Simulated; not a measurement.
{"step": "CF3* → CF2* + F*", "face": "Co(0001)", "about": "Part of a network of reactions for the thermal atomic layer deposition of Co on itself. The slab was cut from the crystal at rev-vdW-DF2's lattice (a = 2.478, c = 4.003 Å), and is 6.0 Å thick, with its lowest 50% of atoms held. It's a magnet in rev-vdW-DF2, with up to 1.7 μB on an atom, and the learned potentials that proposed its structures take no spin. In rev-vdW-DF2's tests of this slab with Cl, CO and an adatom, a finer k-mesh than the energies' moved an energy of adsorption by up to 0.02 eV (1.2%), a wider cell (where the site was the same) by 0.01 eV (0.7%), and more held layers by 0.02 eV (0.9%), where the percentages are of those energies' mean size. r²SCAN+rVV10 makes the clean slab a stronger magnet than rev-vdW-DF2 does (1.80 μB an atom against 1.67), and can stand apart on it: counted from CH₄ and H₂, it puts a C atom 0.67 eV higher, against at most 0.13 on the pure metals without spin.", "method": "Plane-wave PAW DFT in our DFT code. rev-vdW-DF2 made the structures and vibrations, from starts that learned potentials proposed, and r²SCAN+rVV10, optB88-vdW and RPBE are single points on those structures. optB88-vdW is close kin to rev-vdW-DF2, so their agreement shows little, and RPBE has no dispersion, so it binds large fragments too weakly. A star marks what is adsorbed. Each fragment is alone in its cell on a clean face, where a film that grows is crowded and rough. Energies are electronic, with no zero-point energy unless they say so. The slab is Co64, with its lowest 32 atoms held, in a cell of 0.85 nm² by 22.5 Å, with a dipole correction. Its k-mesh is 2×2 shifted for structures and 3×3 shifted for energies, which are extrapolated from a Gaussian smearing of 0.2 eV. Each energy had a search for lower electronic states. rev-vdW-DF2's also tested for a magnet, and the other methods have spin only where it found one. Wavenumbers are with the slab held still, so by the reduced mass the stretch of a bond to one of its atoms is too low, by up to about half where that atom is much the lighter. Reactants and products are each at their lowest found, and apart, from runs that aren't among those timed here. Atoms count as bonded within 1.22 times the sum of their covalent radii plus 0.1 Å, and hollows of different stacking aren't told apart.", "search": "The learned potential PET-MAD began 18 scans and 40 guesses with the bonds half made, and refined the lowest, which it also tried at 24 other places. Another learned potential climbed from 32 copies of the lowest tops. DFT tried 3 of the lowest paths, and a lower one may exist. Moves between sites and conformers are taken to be faster than the step. One calculator jumped between all these structures, which is the likely cause of any warning on its trajectory's energy.", "known_errors": ["Against 15 barriers of small molecules on Ru, Rh, Ir and NiAl, derived from measurements (three are those of functionals that match molecular beams, one of them RPBE), the mean absolute error was 0.41 eV (46% of the mean size) in rev-vdW-DF2, 0.50 (55%) in r²SCAN+rVV10, 0.35 (39%) in optB88-vdW and 0.16 (18%) in RPBE. On average rev-vdW-DF2 put the 7 from the gas 0.56 eV (77%) too low, the 5 splittings on the surface 0.29 eV (31%) too low and the 3 recombinations 0.28 eV (22%) too high. In rev-vdW-DF2, 29 differences between them of over 0.2 eV (0.87 on average) were 58% off, and 86% had the right sign. So rev-vdW-DF2 missed our pass mark (0.2 eV and 25%, with differences under 50% off and 85% right in sign). RPBE met it. Trends between faces are barely tested. No measured case had a halogen, a precursor or a large ligand, or was on Mo or a silicide.", "A random 162 steps were searched again on PET-MAD alone, about three times as hard and from another seed. In rev-vdW-DF2 its top was over 0.1 eV lower (about 14% of a typical barrier) in 24, and that much higher in 11. Only 10 of the lower ones were converged saddles that lead to the products, and those were at most 0.5 eV lower.", "As a test of the program alone, VASP made r²SCAN+rVV10 single points on the same structures for 1099 steps of smaller fragments without spin. Its barriers differed from our DFT code's by a mean 0.004 eV (0.6% of their mean size), and by at most 0.03."], "outcome": "The top is a saddle that was converged on DFT's forces, with a negative curvature along its mode. DFT relaxations from its two sides gave the structures before and after it. Those could stop at 0.05 eV/Å, so either may be a shelf and no true minimum.", "top_above_the_reactants_eV": {"rev-vdW-DF2": 0.2, "r²SCAN+rVV10": 0.19, "optB88-vdW": 0.19, "RPBE": 0.3, "range": "0.11 eV, 50% of their mean size (0.01 eV without RPBE)"}, "reaction_energy_eV": {"rev-vdW-DF2": -0.65, "r²SCAN+rVV10": -0.9, "optB88-vdW": -0.66, "RPBE": -0.46, "range": "0.44 eV, 66% of their mean size (0.25 eV without RPBE)", "signs": "agree"}, "rates": {"about": "By transition-state theory, at kT/h over the highest in free energy of the top and the two sides, with no tunnelling, diffusion or count of equivalent paths. Where two fragments meet, a constant is per site, and is to be multiplied by both coverages. The adsorbate's atoms vibrate harmonically on a rigid slab, with imaginary modes and those under 50 cm⁻¹ raised to that, which understates the entropy of what is loosely bound.", "°C": [200, 300, 400], "forward": {"rev-vdW-DF2_zero_point_change_to_the_top_eV": -0.04, "rev-vdW-DF2_prefactor_over_the_top_at_300_°C_per_s": "4.8e+12", "log10_rate_constant_per_s": {"rev-vdW-DF2": [10.9, 11.2, 11.5], "r²SCAN+rVV10": [11.0, 11.3, 11.6], "optB88-vdW": [11.0, 11.4, 11.6], "RPBE": [9.8, 10.4, 10.8], "range": [1.2, 1.0, 0.8], "range_without_RPBE": [0.1, 0.2, 0.1]}}, "backward": {"rev-vdW-DF2_zero_point_change_to_the_top_eV": 0.02, "rev-vdW-DF2_prefactor_over_the_top_at_300_°C_per_s": "9.0e+12", "log10_rate_constant_per_s": {"rev-vdW-DF2": [3.7, 5.3, 6.4], "r²SCAN+rVV10": [1.2, 3.2, 4.7], "optB88-vdW": [3.8, 5.4, 6.5], "RPBE": [4.7, 6.1, 7.1], "range": [3.5, 2.9, 2.4], "range_without_RPBE": [2.6, 2.2, 1.8]}}}, "in_rev-vdW-DF2": {"apart": {"CF3*": "C to 1 Co", "F*": "F to 3 Co", "CF2*": "C to 2 Co"}, "along_the_path": {"before": {"eV_against_the_top_on_the_structures_mesh": -0.18, "parting_C2–F4_Å": 1.42, "bonded": "C to 1 Co"}, "top": {"eV_against_the_top_on_the_structures_mesh": 0.0, "parting_C2–F4_Å": 1.88, "bonded": "C to 1 Co; F to 1 Co"}, "after": {"eV_against_the_top_on_the_structures_mesh": -0.68, "parting_C2–F4_Å": 3.81, "bonded": "C to 1 Co; F to 3 Co"}}, "at_the_top": {"bonds_to_the_slab_Å": {"C2–Co(s)": [1.87], "F4–Co(s)": [1.95]}, "own_bonds_Å": {"F1–C2": 1.33, "C2–F3": 1.33}, "bader_charge_e": -0.65, "bader_charges_e": {"F1": -0.64, "C2": 1.24, "F3": -0.64, "F4": -0.61}, "work_function_eV": {"clean": 5.21, "with_it": 5.5}, "d_band_centre_of_the_bonded_atoms_when_clean_eV": -1.39, "moment_of_the_cell_μB": {"clean": 106.89, "with_it": 106.3}, "largest_move_of_a_slab_atom_Å": 0.11, "wavenumbers_cm-1": "260i 38 51 89 206 235 302 314 510 637 1061 1096", "structure_Å": "F1 0.00 0.00 2.73; C2 -0.99 -0.43 1.95; F3 -1.81 -1.12 2.73; F4 -1.98 1.17 2.01; Co(s) -0.84 -0.65 0.10; Co(s) -2.10 1.52 0.09"}}, "run_times": ["a search for a fragment's poses with the learned potential PET-MAD (68 atoms): 524 s on 16 vCPUs (Intel Xeon).", "a search for a step's saddles with the learned potential PET-MAD (68 atoms): 1,220 s on 16 vCPUs (AMD EPYC).", "rev-vdW-DF2 search for a saddle and its ends in our DFT code, with the learned potential PET-MAD choosing the steps, 2 runs (68 atoms): 692 to 1,253 s each on 16 vCPUs (Intel Xeon).", "rev-vdW-DF2 relaxation of a slab in our DFT code (64 atoms): 82 s on 16 vCPUs (Intel Xeon).", "rev-vdW-DF2 single point on a slab in our DFT code, with a search for lower electronic states, 3 runs (64 to 68 atoms): 138 to 303 s each on 16 vCPUs (Intel Xeon).", "r²SCAN+rVV10 single point on a slab in our DFT code, with a search for lower electronic states, 2 runs (64 to 68 atoms): 241 to 511 s each on 16 vCPUs (AMD EPYC).", "optB88-vdW single point on a slab in our DFT code, with a search for lower electronic states, 2 runs (64 to 68 atoms): 277 to 300 s each on 16 vCPUs (AMD EPYC, Intel Xeon).", "RPBE single point on a slab in our DFT code, with a search for lower electronic states, 2 runs (64 to 68 atoms): 124 to 195 s each on 16 vCPUs (AMD EPYC, Intel Xeon).", "searches for saddles and their ends with a learned potential, and not DFT (68 atoms): 5 s on one shared H100.", "rev-vdW-DF2 force constants of an adsorbate by finite differences in our DFT code (68 atoms): 1,545 s on 16 vCPUs (Intel Xeon)."]}